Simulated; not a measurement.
{"formula": "FeP3", "space_group": "Im-3", "property": "orbital make-up of the electronic states", "method": {"name": "r²SCAN, with Löwdin's projections of the states", "program": "our DFT code", "known_error": "In our tests on 61 crystals, our DFT code and VASP agreed within 0.05 eV on a centre and 1 point on a share nine times in ten, but another choice of orbitals often changes a share by 10 to 60% of itself, and typically moves a centre by 0.1 eV, or by 0.3 for an early metal's d and 0.7 for a metal's p."}, "notes": ["Our DFT code projects the states on free atoms' orbitals, made orthogonal by Löwdin's method, and our own script averages over energy, so counts and shares are approximate.", "A shell's centre is the mean energy of the middle 80% of its filled states, over all its element's atoms, and its marks are the means around their 10% and 90% points. Its count includes its share of the bonds, so a formally empty shell has one too.", "Energies are from the Fermi level, and states are counted down to −12 eV, or −17 for P 3p. A shell may have gaps between its marks, so its centre is a mean and needn't be a level. Weight in a distant band can pull a mark far out, and the centre too.", "Densities of states are of both spins, and are converged to about 5%, except beside narrow peaks and in dips. Those at the Fermi level are averaged over about 0.1 eV, so beside a steep edge they take in its tail.", "The rest of the states lies in shells that aren't named, such as most elements' outer s, or in no orbital, as between the atoms. Most metals' empty p shells aren't projected on, so their neighbours' counts and shares take in part of that weight.", "The remaining notes are on the crystal's structure and ground state.", "r²SCAN puts the magnetic metals Cr, Fe and Co too low in energy beside many of their compounds, so one that has been made can seem unstable, most of all where that element is among its competing phases.", "r²SCAN can give a metal moments that are too large, or that the real one lacks, and can choose the wrong order."], "values": {"filled_shells": {"Fe 3d": {"electrons_per_atom": 6.9, "centre_eV": -1.92, "lower_mark_eV": -4.4, "upper_mark_eV": -0.5}, "P 3p": {"electrons_per_atom": 3.4, "centre_eV": -3.95, "lower_mark_eV": -9.3, "upper_mark_eV": -1.1}}, "states_at_the_fermi_level_per_eV_per_atom": 0.17, "mean_states_per_eV_per_atom_in_ranges_from_the_fermi_level": {"−1.5 to 0 eV": 0.82, "−0.3 to 0 eV": 0.31, "0 to 0.3 eV": 0.21, "0 to 1.5 eV": 0.19}, "shares_at_the_fermi_level_percent": {"Fe 3d": 60, "P 3p": 32, "the rest": 9}, "states_at_the_fermi_level_per_eV_per_atom_of_its_element": {"Fe 3d": 0.4, "P 3p": 0.071}}, "structure": {"cell": {"a": 7.783}, "sites": [["Fe", "8c", 0.25, 0.25, 0.25], ["P", "24g", 0, 0.1448, 0.3517]], "relaxed_in": "r²SCAN", "starting_structure": "a guess, made by putting other elements into another crystal's structure, and relaxing or resizing it with learned potentials"}, "ground_state": {"method": "r²SCAN", "program": "our DFT code", "energy_above_hull_meV_per_atom": 96, "magnetic_order": "ferromagnetic"}, "notes_on_the_results": {"notes": ["Within 1.5 eV of the Fermi level the density of states, per eV and atom and averaged over about 0.1 eV, is highest (1.19) at −0.85 eV. Within 1.5 eV of the Fermi level it is lowest (0.022) at +1.10 eV.", "The remaining notes are on the crystal's structure and ground state.", "Another structure of this formula, one built by analogy with a form of RuP₃, in space group P-1, lies 68 meV per atom below the crystal."]}, "run_times": {"this_property": ["Our DFT code, r²SCAN single point with density of states (16 atoms, 7×7×7 k-mesh, 12×12×12 k-mesh for the density of states, spin-polarised): 50 s on 16 vCPUs (Intel Xeon)."]}}